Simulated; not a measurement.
{"formula": "AgZn2AlO4", "space_group": "I-42m", "property": "electric field gradients and quadrupole couplings", "method": {"name": "r²SCAN", "program": "dft", "known_error": "In our tests on 74 crystals, 83 quadrupole couplings of various elements lay typically 10% from the measured ones, and within 25% four times in five, though small ones can be far off."}, "notes": ["The gradients are for atoms at rest. Vzz is the tensor's principal value of largest size. A coupling is the size of eQVzz/h, for the isotope's tabulated quadrupole moment Q (Stone, IAEA, INDC(NDS)-0833, 2021).", "The remaining notes are on the crystal's structure and ground state.", "r²SCAN puts Cu's and Ag's filled d levels too high, so such a compound's gap is typically 0.8 to 1.5 eV too narrow, and can close."], "caution": "Some of these results are doubtful; see the notes after them.", "values": {"sites": {"Ag": {"Vzz_1e21_V_per_m2": 6.49, "asymmetry": 0.0}, "Zn": {"Vzz_1e21_V_per_m2": 4.29, "asymmetry": 0.0, "isotope": "67Zn", "quadrupole_coupling_size_MHz": 12.6, "highest_NQR_line_MHz": 3.79}, "Al": {"Vzz_1e21_V_per_m2": -1.45, "asymmetry": 0.0, "Vzz_axis": "along c", "isotope": "27Al", "quadrupole_coupling_size_MHz": 5.15, "highest_NQR_line_MHz": 1.55}, "O": {"Vzz_1e21_V_per_m2": 3.29, "asymmetry": 0.82, "isotope": "17O", "quadrupole_coupling_size_MHz": 2.04, "highest_NQR_line_MHz": 0.555}}}, "structure": {"cell": {"a": 4.816, "c": 8.355}, "sites": [["Ag", "2a", 0, 0, 0], ["Zn", "4d", 0, 0.5, 0.25], ["Al", "2b", 0, 0, 0.5], ["O", "8i", 0.2025, 0.2025, 0.3679]], "relaxed_in": "r²SCAN", "starting_structure": "a calculated one from the Alexandria database"}, "ground_state": {"method": "r²SCAN", "program": "dft", "energy_above_hull_meV_per_atom": 91, "magnetic_order": "none"}, "notes_on_the_results": {"notes": ["By Löwdin's projections, Al's p orbital along the axis of Vzz holds 0.47 electrons, and the two across it 0.45 each on average. These counts move charge from anions to cations, so they compare only between sites with like neighbours, and to about 0.03 electron. In our tests an imbalance of under 0.2 electron followed the gradient poorly.", "Where the asymmetry is near 1, Vzz's sign and axis say little."]}, "run_times": {"this_property": ["r²SCAN single point with electric field gradients (8 atoms, 432 k-points): 9 s on 4 vCPUs (AMD EPYC).", "r²SCAN single point (8 atoms, 432 k-points): 12 s on 4 vCPUs (AMD EPYC).", "Together these used 84 vCPU-seconds."]}}